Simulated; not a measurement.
{"formula": "Tl2CuAsO4", "space_group": "P2_1", "property": "spontaneous polarisation and its reversal", "method": {"name": "r²SCAN, by the Berry phase along a path from a relaxed non-polar structure, at 0 K", "program": "The DFT code, with our own scripts for that structure, the path, the branch and the barrier", "known_error": "No measurement tests this route's polarisation, but those of 22 ferroelectric phases were typically 28% from the measured ones in our tests."}, "notes": ["The polarisation by this route is the change from the reference, a non-polar structure halfway to the reversed crystal, on the one branch that the Berry phase follows over 11 points of a path from there to the crystal, which are interpolated and not relaxed. It is the charge that this route carries, and one that moves other atoms, or turns whole molecules, can give another size or the opposite sign.", "The reference was relaxed with its symmetry held, and is given with its own axes, origin and order of sites.", "Of six far references that were found, DFT was given only the two that a learned potential, PET-OMat, chose after relaxing each itself. No value here is the potential's.", "References were sought only in the crystal's primitive cell. An antipolar order that needs a larger cell wasn't tried, and could lie far lower, even below the crystal.", "The tests that give the known error had no compound of Tl.", "The values leave out spin–orbit coupling.", "The remaining notes are on the crystal's structure and ground state.", "r²SCAN binds monovalent Cu in oxides too weakly against divalent Cu and the metal, by about 0.1 eV for each Cu atom in our test against measurement. So it makes Cu₂O unstable against CuO and Cu, though the real one is stable.", "r²SCAN puts Cu's and Ag's filled d levels too high, so such a compound's gap is typically 0.8 to 1.5 eV too narrow, and can close.", "With spin–orbit coupling a gap in r²SCAN is usually too narrow, so it needn't be nearer the real one than the gap without."], "caution": "Some of these results are doubtful; see the notes after them.", "values": {"spontaneous_polarisation_μC_per_cm2": null, "switching_barrier_upper_bound_meV_per_atom": 50.7, "polar_well_depth_upper_bound_meV_per_atom": 33.2, "ideal_switching_field_upper_bound_MV_per_cm": null, "polarisation_by_this_route_μC_per_cm2": 10.2, "its_components_along_the_axes_μC_per_cm2": {"b": -10.2}, "quanta_between_branches_μC_per_cm2": {"b": 29.7}, "shifts_along_the_polarisation_Å": {"Tl1": 0.24, "Tl2": 0.07, "Cu": 0.7, "As": 0.05, "O1": -0.65, "O2": 0.28, "O3": -0.35, "O4": 0.71}, "reference_band_gap_eV": 1.27, "reference_energy_above_the_crystal_meV_per_atom": 33.5, "reference_structure": {"space_group": "P2_1/m", "cell": {"a": 5.787, "b": 5.62, "c": 8.345, "beta": 94.88}, "sites": [["Tl", "2e", 0.2385, 0.25, 0.1756], ["Tl", "2e", 0.741, 0.25, 0.4829], ["Cu", "2e", 0.6871, 0.25, 0.0082], ["As", "2e", 0.2582, 0.25, 0.7631], ["O", "2e", 0.1784, 0.25, 0.5632], ["O", "2e", 0.5546, 0.25, 0.7911], ["O", "4f", 0.1544, 0.0009, 0.8473]]}}, "structure": {"cell": {"a": 6.283, "b": 5.243, "c": 8.672, "beta": 98.08}, "sites": [["Tl", "2a", 0.1749, -0.0332, 0.1708], ["Tl", "2a", 0.2778, 0.5, 0.5023], ["Cu", "2a", 0.4001, 0.3792, 0.9934], ["As", "2a", 0.2153, 1.003, 0.7658], ["O", "2a", 0.0415, 0.8876, 0.8799], ["O", "2a", 0.1301, 0.959, 0.5751], ["O", "2a", 0.2384, 0.3286, 0.7997], ["O", "2a", 0.5323, 0.3781, 0.1952]], "relaxed_in": "r²SCAN", "starting_structure": "a calculated one from the Materials Project"}, "ground_state": {"method": "r²SCAN", "program": "dft", "energy_above_hull_meV_per_atom": 29, "magnetic_order": "none"}, "notes_on_the_results": {"notes": ["Those differ slightly, which adds to the error of any difference between the runs, and can by itself fail a check.", "The polarisation is given as this route's and not as the crystal's, since another route gives a much larger one, and a strong field might favour that. On this route the covalently bonded groups keep their own atoms, while on that one they exchange atoms.", "The shifts of the crystal's sites run from the reference to the crystal, and are measured from the mean of the O atoms. The largest shift in any direction is 1.03 Å, of O.", "The path has a hump, 54% of the way from the crystal to the reference. It may be far smaller or absent on a better path, and another route could be easier. Without the hump, the barrier would be the reference's own height.", "No switching field is given, since on these unrelaxed paths it comes out higher for this route than for the one on which the groups exchange atoms.", "The path has a gap at every point that was calculated.", "Another reference, in space group P2_1/m, lies 140 meV per atom above the crystal. Its unrelaxed path's barrier is 140 meV per atom. By that route the polarisation would be 49.2 μC/cm² along +b, since other atoms end in other places, and so more or less charge is carried across the crystal.", "Another reference, in space group P2_1/m, lies 33.2 meV per atom above the crystal, so the polar well is at most that deep. Its unrelaxed path's barrier is 272 meV per atom. It gives the same polarisation.", "The search went on to far references, which take a large shear, or a shift of over 1.2 Å for some atom or 0.56 Å as a root mean square. Their paths' values are printed only for comparison, since a real crystal may well not switch by so long a route.", "A far one, in space group Cmcm, lies 323 meV per atom above the crystal. Its unrelaxed path's barrier is 323 meV per atom, and it carries 49.2 μC/cm².", "A far one, in space group C222_1, lies 261 meV per atom above the crystal. It gives no polarisation, since it has no gap, or one under 0.15 eV, in r²SCAN (whose gaps are usually too narrow).", "References in which each separate covalent group keeps its own atoms were tried too.", "The remaining notes are on the crystal's structure and ground state.", "The crystal's relaxation moved far from the starting structure.", "Another structure of this formula, one from the Materials Project in space group P2_1/c, lies 11 meV per atom below the crystal."]}, "run_times": {"this_property": ["r²SCAN relaxation, 7 runs (16 atoms): from 8 s (150 k-points, 2 steps) to 28 s (160 k-points, 7 steps) on 16 vCPUs (AMD EPYC), summing to 1.7 min.", "r²SCAN relaxation, 2 runs (16 atoms): 58 s (32 k-points, 12 steps) and 60 s (36 k-points, 13 steps) on 4 vCPUs (Intel Xeon).", "r²SCAN relaxation, 6 runs (16 atoms): from 45 s (36 k-points, 2 steps) to 3.2 min (36 k-points, 18 steps) on 4 vCPUs (Intel Xeon), summing to 11 min.", "r²SCAN single point with band energies, 6 runs (16 atoms, 36 k-points): from 14 s (bands at 30 k-points) to 45 s (bands at 96 k-points) on 4 vCPUs (Intel Xeon), summing to 3.0 min.", "r²SCAN single point with Berry-phase polarisation, 21 runs (16 atoms, 168 k-points): 2.4 to 3.5 min each on 4 vCPUs (Intel Xeon), summing to 66 min.", "r²SCAN single point with band energies, 2 runs (16 atoms): 11 s (72 k-points, bands at 105 k-points) and 12 s (36 k-points, bands at 97 k-points) on 16 vCPUs.", "r²SCAN single point with band energies, 5 runs (16 atoms): from 20 s (36 k-points, bands at 22 k-points) to 29 s (72 k-points, bands at 29 k-points) on 4 vCPUs (Intel Xeon), summing to 1.9 min.", "r²SCAN single point with Berry-phase polarisation, 17 runs (16 atoms): from 11 s (175 k-points) to 46 s (160 k-points) on 16 vCPUs, summing to 4.7 min.", "r²SCAN single point with Berry-phase polarisation (16 atoms, 175 k-points): 52 s on 4 vCPUs (Intel Xeon).", "The learned potential PET-OMat, screening of polarisation-switching paths (16 atoms, 6 paths): 23 s on 4 vCPUs (Intel Xeon).", "Together these used 7.5 vCPU-hours."]}}